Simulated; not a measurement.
{"formula": "C10H16CdN6NiO2", "space_group": "C2/c", "property": "band gap", "method": {"name": "HSE06, without phonons or spin–orbit coupling, but for the values that name the coupling", "program": "dft", "known_error": "In our tests on eight compounds of Cr, Fe, Co or Ni without moments, HSE06's gap was always wider than the measured one, by 0.5 to 2.3 eV, about as much as it lay above plain r²SCAN's."}, "notes": ["If this gap lies between the filled and the empty d levels of Ni, HSE06 may overstate it, since in pyrite it sets such levels over 1 eV farther apart than GW does (Zhang and Jiang, 2021, Front. Chem. 9, 747972)."], "values": {"band_gap_eV": 5.23, "gap_type": "direct", "valence_top_at": "Γ", "conduction_bottom_at": "Γ", "least_direct_gap_eV": 5.23, "band_gap_with_spin_orbit_eV": 5.22}, "structure": {"cell": {"a": 10.858, "b": 10.297, "c": 13.978, "beta": 109.09}, "sites": [["Cd", "4e", 0, 0.1149, 0.25], ["Ni", "4c", 0.25, 0.25, 0], ["C", "8f", 0.0171, 0.4704, 0.5522], ["C", "8f", 0.1373, 0.299, 0.6511], ["C", "8f", 0.1611, 0.1805, 0.0788], ["C", "8f", 0.1791, 0.1282, 0.9024], ["C", "8f", 0.233, 0.1944, 0.6482], ["O", "8f", 0.0969, 0.3619, 0.5549], ["N", "8f", 0.1073, 0.1363, 0.1305], ["N", "8f", 0.1343, 0.0519, 0.8394], ["N", "8f", 0.1528, 0.2464, 0.3698], ["H", "8f", 0.073, 0.4409, 0.9332], ["H", "8f", 0.0688, 0.458, 0.1099], ["H", "8f", 0.0532, 0.256, 0.6663], ["H", "8f", 0.1054, 0.3122, 0.3993], ["H", "8f", 0.186, 0.1789, 0.4256], ["H", "8f", 0.1833, 0.3705, 0.7103], ["H", "8f", 0.1843, 0.1238, 0.5891], ["H", "8f", 0.2365, 0.357, 0.2796]], "relaxed_in": "r²SCAN+rVV10", "starting_structure": "a measured one from the Crystallography Open Database"}, "ground_state": {"method": "r²SCAN+rVV10", "program": "dft", "energy_above_hull_meV_per_atom": 220, "band_gap_eV": 3.58, "magnetic_order": "none"}, "notes_on_the_results": {"notes": ["The gap with spin–orbit coupling is HSE06's, less the 0.01 eV that the coupling takes from the gap in r²SCAN on this structure."]}, "run_times": {"this_property": ["HSE06 single point with band energies (72 atoms, 9 k-points, bands at 5 k-points): 48 s on 16 vCPUs (AMD EPYC).", "r²SCAN single point, 2 runs (72 atoms): 7 s (18 k-points) and 14 s (60 k-points) on 16 vCPUs (AMD EPYC).", "r²SCAN single point with band energies, 2 runs (72 atoms, 18 k-points): 9 s (bands at 5 k-points) and 25 s (bands at 51 k-points) on 16 vCPUs (AMD EPYC).", "r²SCAN+SOC single point with band energies (72 atoms, 18 k-points, with a search for the band edges over many further k-points): 37 s on 16 vCPUs (AMD EPYC).", "Together these used 37 vCPU-minutes.", "Of these, the runs added for a study of the band edges with spin–orbit coupling (methods run: r²SCAN, r²SCAN+SOC) used 25 vCPU-minutes.", "A calculation may also rest on runs that weren't added for it."]}}